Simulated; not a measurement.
{"formula": "CH3CeO7S", "space_group": "P4_1", "property": "refractive index and optical absorption", "method": {"name": "r²SCAN+U by independent particles, moved to HSE06's gap, without excitons, local fields, phonons or spin–orbit coupling", "program": "dft", "known_error": "We have no test on magnets, and in our tests on 54 other crystals with direct gaps over 1.2 eV, it missed the refractive index measured below the gap by 3% on average."}, "notes": ["Spin–orbit coupling, which is left out, splits a partly filled f shell, and may change the gap and this spectrum markedly.", "The onsets share the error of HSE06's gap. We have no test on such magnets, and in our tests on 44 magnetic insulators of 3d metals HSE06 missed the measured gap by 0.7 eV on average.", "The remaining notes are on the crystal's structure and ground state.", "In our tests on UO₂, CeO₂ and CeF₃, the gap in r²SCAN+U was about 1 to 3 eV too narrow (against the measured gaps in Chen and Kaltsoyannis, J. Phys. Chem. C 126, 11426, 2022; Lukens et al., Chemical Science, 2023; and Itoh et al., Journal of Luminescence, 2009).", "r²SCAN+U can choose the wrong magnetic order, or give one to a crystal that really has none."], "caution": "Some of these results are doubtful; see the notes after them.", "values": {"refractive_index_at_long_wavelengths": 1.61, "electronic_permittivity": 2.59, "refractive_index_at_589_nm": 1.62, "refractive_index_at_589_nm_by_polarisation": {"across c": 1.63, "along c": 1.61}, "birefringence_at_long_wavelengths": 0.019, "birefringence_at_589_nm": 0.02, "abbe_number": 78, "onset_of_direct_absorption_at_1_per_μm_eV": 5.39, "onset_above_band_gap_eV": 0.73, "onset_of_direct_absorption_at_10_per_μm_eV": 7.23, "direct_absorption_at_589_nm_per_μm": 0, "efficiency_of_an_ideal_solar_cell_0.5_μm_thick_by_direct_absorption_percent": 0.0}, "structure": {"cell": {"a": 6.985, "c": 11.774}, "sites": [["Ce", "4a", 0.1102, 0.3598, 0], ["H", "4a", 0.0103, 0.8438, 0.0417], ["H", "4a", 0.1744, 0.5956, 0.2265], ["H", "4a", 0.3747, 0.5378, 0.1812], ["C", "4a", 0.0967, 0.8501, 0.9641], ["S", "4a", 0.2498, 0.3865, 0.6913], ["O", "4a", 0.012, 0.8532, 0.6761], ["O", "4a", 0.1305, 0.4618, 0.5989], ["O", "4a", 0.1293, 0.3404, 0.7905], ["O", "4a", 0.1409, 0.6972, 0.9144], ["O", "4a", 0.211, 0.6545, 0.4011], ["O", "4a", 0.2429, 0.5628, 0.1575], ["O", "4a", 0.3939, 0.5345, 0.723]], "relaxed_in": "r²SCAN+U (U = 1 eV on Ce)", "starting_structure": "a measured one from the Crystallography Open Database"}, "ground_state": {"method": "r²SCAN+U", "program": "dft", "energy_above_hull_meV_per_atom": 42, "magnetic_order": "ferromagnetic", "kind_of_order_is_decided_in_this_method": false}, "notes_on_the_results": {"notes": ["Every transition is moved up by 2.63 eV, which makes the least direct gap 4.66 eV, as in HSE06. That is also its band gap.", "The transition across r²SCAN+U's least direct gap, at M, is forbidden or nearly so: its Kane energy 2|p|²/m is under 0.01 eV. No transition at that point up to 3.0 eV higher has a mean Kane energy of 1 eV.", "Direct absorption that is under 1 per μm, but can still matter in a thick piece, begins at the least direct gap of 4.66 eV.", "Some polarisation reaches 1 per μm at 5.38 eV, but from 6.41 to 6.86 eV none does, and only at 6.89 eV do they all. By axis, it is first reached at 5.38 eV across c and 6.87 eV along c. In between, the strongest absorption falls back to 0.00 per μm, at 5.68 eV.", "Up to 12 eV, the mean ε₂, smoothed by 0.1 eV, has peaks of 0.40 at 7.3 eV and 1.6 at 9.7 eV.", "The shift exceeds the gap that it corrects, so the strength of the absorption near the edge is uncertain. Where that absorption is strong, the index is uncertain too, even at long wavelengths. In a magnet one shift for all transitions is crude, and those within an ion's own shell, which colour many such crystals, are missing. r²SCAN+U misplaces the f levels of Ce, so the transitions from or to them are unreliable.", "A weaker band lies below the main absorption, and the onset at 1 per μm may be either's.", "The remaining notes are on the crystal's structure and ground state.", "The magnetic order is undecided, since the lowest states are too close to rank with confidence."]}, "run_times": {"this_property": ["HSE06 single point with band energies (52 atoms, 18 k-points, bands at 4 k-points, spin-polarised): 18 min on 32 vCPUs (AMD EPYC).", "r²SCAN+U single point with independent-particle optics, 2 runs (52 atoms, 64 k-points, spin-polarised): 5.8 min (1 k-point for the optics, 117 empty bands) and 30 min (182 empty bands, k·p interpolation between the k-points) on 16 vCPUs (AMD EPYC).", "Together these used 19 vCPU-hours."]}}